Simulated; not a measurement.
{"formula": "CrSiTe3", "space_group": "R-3", "property": "shifts of the vibrations at Γ with pressure", "method": {"name": "harmonic modes at Γ, from force constants by displacements in r²SCAN+rVV10, in cells with 2% less and more volume, with the shape and atoms relaxed, in the same magnetic order", "program": "The DFT code, with our own scripts for the modes and their slopes", "known_error": "We haven't tested a magnet's slopes against measurement, but in 14 insulators without moments, half of 62 measured slopes, all under 10 cm⁻¹ per GPa, were met within 0.4."}, "notes": ["A Grüneisen parameter is −d ln ν/d ln V, and a slope is that times the frequency over the bulk modulus, both at zero pressure and 0 K.", "In our tests, two codes' Grüneisen parameters differed by up to 0.15 for lines above 170 cm⁻¹, and mostly by up to 0.4 for those from 90 to 150, and none under 90 was compared. For a line near 90 cm⁻¹ that pressure softens fast, they were −5.9 and −4.4.", "Polar modes are taken at their transverse frequencies.", "The values leave out spin–orbit coupling.", "The remaining notes are on the crystal's structure and ground state.", "Without a U, the gap in r²SCAN+rVV10 of a compound with moments on an open d shell can be several times too narrow.", "With spin–orbit coupling a gap in r²SCAN+rVV10 is usually too narrow, so it needn't be nearer the real one than the gap without.", "r²SCAN+rVV10 can choose the wrong magnetic order, or give one to a crystal that really has none."], "values": {"highest_mode_slope_cm-1_per_GPa": 2.6, "highest_mode_gruneisen_parameter": 0.12, "least_gruneisen_parameter_of_modes_from_50_cm-1": 0.12, "modes": [{"frequency_cm-1": 81, "symmetry": "Ag", "allowed_in": "Raman", "gruneisen_parameter": 0.8, "slope_cm-1_per_GPa": 2.5, "kinetic_energy_and_motion": "Te 87%"}, {"frequency_cm-1": 88, "symmetry": "Eg", "allowed_in": "Raman", "gruneisen_parameter": 0.6, "slope_cm-1_per_GPa": 2.3, "kinetic_energy_and_motion": "Te 93%"}, {"frequency_cm-1": 91, "symmetry": "Eu", "allowed_in": "infrared", "gruneisen_parameter": 0.7, "slope_cm-1_per_GPa": 2.7, "kinetic_energy_and_motion": "Te 96%"}, {"frequency_cm-1": 92, "symmetry": "Eg", "allowed_in": "Raman", "gruneisen_parameter": 0.4, "slope_cm-1_per_GPa": 1.5, "kinetic_energy_and_motion": "Te 94%"}, {"frequency_cm-1": 96, "symmetry": "Au", "allowed_in": "infrared", "gruneisen_parameter": 0.2, "slope_cm-1_per_GPa": 0.9, "kinetic_energy_and_motion": "Te 68%, Si 27%"}, {"frequency_cm-1": 111, "symmetry": "Au", "allowed_in": "infrared", "gruneisen_parameter": 0.7, "slope_cm-1_per_GPa": 3.1, "kinetic_energy_and_motion": "Te 100%"}, {"frequency_cm-1": 111, "symmetry": "Eu", "allowed_in": "infrared", "gruneisen_parameter": 0.5, "slope_cm-1_per_GPa": 2.1, "kinetic_energy_and_motion": "Te 95%"}, {"frequency_cm-1": 116, "symmetry": "Ag", "allowed_in": "Raman", "gruneisen_parameter": 1.0, "slope_cm-1_per_GPa": 4.5, "kinetic_energy_and_motion": "Te 100%"}, {"frequency_cm-1": 119, "symmetry": "Eg", "allowed_in": "Raman", "gruneisen_parameter": 0.3, "slope_cm-1_per_GPa": 1.4, "kinetic_energy_and_motion": "Te 96%"}, {"frequency_cm-1": 148, "symmetry": "Ag", "allowed_in": "Raman", "gruneisen_parameter": 0.4, "slope_cm-1_per_GPa": 2.2, "kinetic_energy_and_motion": "Te 99%"}, {"frequency_cm-1": 201, "symmetry": "Au", "allowed_in": "infrared", "gruneisen_parameter": 0.31, "slope_cm-1_per_GPa": 2.6, "kinetic_energy_and_motion": "Si 50%, Te 32%, Cr 18%"}, {"frequency_cm-1": 213, "symmetry": "Ag", "allowed_in": "Raman", "gruneisen_parameter": 0.65, "slope_cm-1_per_GPa": 5.6, "kinetic_energy_and_motion": "Cr 87%"}, {"frequency_cm-1": 213, "symmetry": "Eu", "allowed_in": "infrared", "gruneisen_parameter": 0.52, "slope_cm-1_per_GPa": 4.5, "kinetic_energy_and_motion": "Cr 86%"}, {"frequency_cm-1": 219, "symmetry": "Eg", "allowed_in": "Raman", "gruneisen_parameter": 0.56, "slope_cm-1_per_GPa": 4.9, "kinetic_energy_and_motion": "Cr 93%"}, {"frequency_cm-1": 249, "symmetry": "Au", "allowed_in": "infrared", "gruneisen_parameter": 0.3, "slope_cm-1_per_GPa": 3.0, "kinetic_energy_and_motion": "Cr 66%, Te 17%, Si 17%"}, {"frequency_cm-1": 358, "symmetry": "Eg", "allowed_in": "Raman", "gruneisen_parameter": 0.31, "slope_cm-1_per_GPa": 4.5, "kinetic_energy_and_motion": "Si 90%"}, {"frequency_cm-1": 364, "symmetry": "Eu", "allowed_in": "infrared", "gruneisen_parameter": 0.32, "slope_cm-1_per_GPa": 4.7, "kinetic_energy_and_motion": "Si 87%"}, {"frequency_cm-1": 515, "symmetry": "Ag", "allowed_in": "Raman", "gruneisen_parameter": 0.12, "slope_cm-1_per_GPa": 2.6, "kinetic_energy_and_motion": "Si 99%; stretches Si–Si"}], "bulk_modulus_GPa": 25, "percent_change_of_axes_for_1_percent_of_volume": {"a": 0.12, "c": 0.77}}, "measured": ["Measured: bulk modulus 37 GPa."], "structure": {"cell": {"a": 6.81, "c": 20.846}, "sites": [["Cr", "6c", 0, 0, 0.166], ["Si", "6c", 0, 0, 0.4455], ["Te", "18f", 0.0023, 0.3612, 0.4174]], "relaxed_in": "r²SCAN+rVV10", "starting_structure": "a calculated one from the Materials Project"}, "ground_state": {"method": "r²SCAN+rVV10", "program": "dft", "energy_above_hull_meV_per_atom": 0, "magnetic_order": "ferromagnetic"}, "notes_on_the_results": {"notes": ["A separate calculation of its harmonic spectrum, by frozen waves, found no imaginary mode at its own wavevectors."]}, "run_times": {"this_property": ["r²SCAN+rVV10 relaxation in a fixed cell, 5 runs (10 atoms, 196 k-points, spin-polarised): from 16 s (1 step) to 29 s (3 steps) on 16 vCPUs (AMD EPYC), summing to 1.9 min.", "r²SCAN+rVV10 finite-difference Γ-point phonons with their ground state, 3 runs (10 atoms, 98 k-points, spin-polarised): 2.5 to 2.9 min each on 16 vCPUs (AMD EPYC), summing to 8.1 min.", "Together these used 2.7 vCPU-hours."]}}